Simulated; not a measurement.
{"formula": "Cu2MgSnTe4", "space_group": "I-42m", "property": "self-trapping of a carrier as a small polaron", "of": {"carrier": "hole"}, "method": {"name": "r²SCAN+rVV10 supercell at one k-point, searched from several distortions in PBEsol, with the carrier's self-interaction avoided by taking its energy from an orbital of the distorted, neutral cell and its forces from a run with a twentieth of it", "program": "VASP 6.6.1, with our DFT code for the permittivities", "known_error": "In 34 cases in oxides and halides, of which only three were free holes, it agreed with measurement on whether a carrier traps itself."}, "notes": ["A starting distortion around a single atom was calculated for Cu and Te, and for no other element.", "The values leave out spin–orbit coupling.", "The remaining notes are on the crystal's structure and ground state.", "The ground state's two gaps alone don't show whether spin–orbit coupling has inverted the bands.", "r²SCAN+rVV10 puts Cu's and Ag's filled d levels too high, so such a compound's gap is typically 0.6 to 1.1 eV too narrow, and can close.", "With spin–orbit coupling a gap in r²SCAN+rVV10 is usually too narrow, unless the bands are inverted, so it needn't be nearer the real one than the gap without."], "structure": {"cell": {"a": 6.197, "c": 12.299}, "sites": [["Cu", "4d", 0, 0.5, 0.25], ["Mg", "2a", 0, 0, 0], ["Sn", "2b", 0, 0, 0.5], ["Te", "8i", 0.2497, 0.2497, 0.1405]], "relaxed_in": "r²SCAN+rVV10", "starting_structure": "a calculated one from the Open Quantum Materials Database"}, "values": {"trapping_energy_eV": 0.0}, "ground_state": {"method": "r²SCAN+rVV10", "program": "our DFT code", "energy_above_hull_meV_per_atom": 28, "magnetic_order": "none"}, "notes_on_the_results": {"notes": ["The supercell has 48 atoms, and its images lie 11.6 Å apart. In that cell, at one mean-value k-point, away from Γ, VASP relaxed five starting distortions with PBEsol, in which none bound the hole, and then the likeliest of them with r²SCAN+rVV10. In r²SCAN+rVV10, at that k-point, the undistorted cell's highest filled orbital is 52% on Cu and 45% on Te, counting only what lies within spheres about the atoms.", "No self-trapped hole was found. From the likeliest starting structure it spread too far to count as localised in both functionals, even when the forces that it exerts on the atoms were artificially increased. So the trapping energy is given as 0. A large polaron, wider than the cell, isn't ruled out."]}, "run_times": {"this_property": ["Our DFT code, r²SCAN single point, 2 runs (8 atoms): 11 s (144 k-points) and 16 s (36 k-points) on 4 vCPUs (AMD EPYC).", "Our DFT code, r²SCAN single point with band energies, 2 runs (8 atoms, 5×5×5 k-mesh): 14 s (bands at 7 k-points) and 23 s (bands at 61 k-points) on 4 vCPUs (AMD EPYC).", "Our DFT code, r²SCAN DFPT permittivity and Born charges with their ground state (8 atoms, 32 k-points): 6.8 min on 4 vCPUs (AMD EPYC).", "Our DFT code, r²SCAN DFPT Γ-point phonons with their ground state (8 atoms, 32 k-points): 30 min on 4 vCPUs (AMD EPYC)."]}}